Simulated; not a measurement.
{"formula": "C10H12Co2N2O10", "space_group": "P2_1/c", "property": "relaxed structure and formation energy", "method": {"name": "r²SCAN+rVV10", "program": "dft", "known_error": "On molecular and organic crystals with hydrogen in our tests, none with a Hubbard U, it put 14 formation energies 0.1 eV per atom below their measured enthalpies, and made volumes 5% too small, on average. Its competing phases and elements may have used any of our builds. Put on one zero, their energies agreed within 0.13 meV per atom in nine of ten, but about one magnetic run in fifty ended in another state."}, "notes": ["The hull is built from a list of measured and predicted phases of these elements, in the same method. Most of those were relaxed by a learned potential and then loosely by DFT, which in a few left the potential's cell as it was.", "In our tests the cohesive energies of 22 transition metals missed by 0.4 eV per atom on average, and a compound carries its elements' errors in proportion.", "The formation energy leaves out zero-point energy, which matters with so much hydrogen.", "An organic compound can lie far above the hull and still keep, since its bonds change only over high barriers.", "The groups are judged by their atoms' distances, and leave out bonds to metals.", "A label such as H1 counts that element's sites, in the structure's order.", "The formation energy is relative to N₂ molecules, H₂ molecules, ferromagnetic fcc Co (lower in r²SCAN+rVV10 than its usual form), graphite and O₂ molecules.", "Our list of phases has no other structure of this formula, so none was compared.", "Its gap is called direct or indirect in the zone of the magnetic cell, which is twice as large as the crystal's primitive cell and folds its bands.", "Without a U, the gap in r²SCAN+rVV10 of a compound with moments on an open d shell can be several times too narrow.", "r²SCAN+rVV10 can choose the wrong magnetic order, or give one to a crystal that really has none."], "caution": "Some of these results are doubtful; see the notes after them.", "structure": {"cell": {"a": 6.803, "b": 13.994, "c": 9.857, "beta": 131.42}, "sites": [["N", "4e", 0.0997, 0.071, 0.4595], ["H", "4e", 0.0425, 0.5389, 0.5974], ["H", "4e", 0.2008, 0.089, 0.9057], ["H", "4e", 0.2574, 0.6389, 0.1758], ["H", "4e", 0.4361, 0.5118, 0.1052], ["H", "4e", 0.4267, 0.2105, 0.8058], ["H", "4e", 0.359, 0.7056, 0.4767], ["Co", "4e", 0.2649, 0.1885, 0.4222], ["C", "4e", 0.0481, 0.1049, 0.9109], ["C", "4e", 0.1411, 0.5766, 0.0968], ["C", "4e", 0.1842, 0.1564, 0.0884], ["C", "4e", 0.1556, 0.6647, 0.7547], ["C", "4e", 0.2405, 0.5064, 0.0571], ["O", "4e", 0.0942, 0.7471, 0.771], ["O", "4e", 0.1899, 0.1173, 0.2056], ["O", "4e", 0.2917, 0.2364, 0.1121], ["O", "4e", 0.3781, 0.6281, 0.8709], ["O", "4e", 0.4563, 0.194, 0.9155]], "relaxed_in": "r²SCAN+rVV10", "before_relaxation": {"source": "a measured one from the Crystallography Open Database", "space_group": "P2_1/c", "cell": {"a": 6.961, "b": 14.442, "c": 10.004, "beta": 132.04}, "sites": [["N", "4e", 0.0928, 0.0732, 0.4647], ["H", "4e", 0.051, 0.558, 0.583], ["H", "4e", 0.15, 0.082, 0.917], ["H", "4e", 0.214, 0.631, 0.124], ["H", "4e", 0.385, 0.51, 0.075], ["H", "4e", 0.394, 0.204, 0.819], ["H", "4e", 0.437, 0.701, 0.506], ["Co", "4e", 0.2508, 0.1923, 0.4259], ["C", "4e", 0.0167, 0.1104, 0.9165], ["C", "4e", 0.133, 0.5775, 0.0763], ["C", "4e", 0.1662, 0.161, 0.0943], ["C", "4e", 0.1761, 0.6693, 0.7497], ["C", "4e", 0.2238, 0.5055, 0.041], ["O", "4e", 0.1107, 0.7478, 0.7626], ["O", "4e", 0.1789, 0.1236, 0.2131], ["O", "4e", 0.2728, 0.2372, 0.115], ["O", "4e", 0.3936, 0.6339, 0.8686], ["O", "4e", 0.4359, 0.1893, 0.9189]]}}, "values": {"formation_energy_eV_per_atom": -0.681, "energy_above_hull_meV_per_atom": 148, "cohesive_energy_eV_per_atom": 4.94, "band_gap_eV": 1.56, "gap_is_direct": true, "least_direct_gap_eV": 1.56, "density_g_per_cm3": 2.07, "volume_Å3_per_atom": 9.77, "magnetic_order": "antiferromagnetic", "kind_of_order_is_decided_in_this_method": true, "net_moment_μB_per_formula_unit": 0.0, "covalent_groups_of_non_metals_per_formula_unit": {"C4H4N2": 1, "C3H2O4": 2, "H2O": 2}, "dimensions_of_bonding": 3, "is_polar": false, "nearest_neighbours_Å": {"H–O": 0.98, "H–C": 1.08, "C–O": 1.25, "N–C": 1.34, "Co–O": 2.05}, "neighbours": {"N": "2 C at 1.34 Å (116° apart) and 1 Co at 2.16 Å", "H1, H2, H3 and H4": "1 C at 1.08 to 1.10 Å", "H5 and H6": "1 O at 0.98 to 0.99 Å, facing 1 O at 1.65 to 1.72 Å (O–H···O 158°)", "Co": "5 O at 2.05 to 2.13 Å and 1 N at 2.16 Å [CoO₅N octahedron, angles 86 to 98°]", "C1": "2 H at 1.08 and 1.10 Å (110° apart) and 2 C at 1.51 Å (C–C–C 114°)", "C2 and C5": "1 H at 1.08 Å, 1 N at 1.34 Å and 1 C at 1.39 Å (N–C–C 122°)", "C3 and C4": "2 O at 1.25 to 1.27 Å (123 to 124° apart) and 1 C at 1.51 Å", "O1, O2, O3 and O4": "1 C at 1.25 to 1.27 Å and 1 Co at 2.05 to 2.09 Å (C–O–Co 125 to 131°)", "O5": "2 H at 0.98 and 0.99 Å (109° apart) and 1 Co at 2.13 Å"}, "lowest_mixture_of_other_formulas": [{"formula": "NH4HCO3", "space_group": "Pccn", "share_of_atoms": 0.556, "formation_energy_eV_per_atom": -0.965, "structure_is_from": "the Materials Project"}, {"formula": "C", "share_of_atoms": 0.217}, {"formula": "Co3O4", "space_group": "Fd-3m", "share_of_atoms": 0.117, "formation_energy_eV_per_atom": -1.409, "structure_is_from": "the Materials Project"}, {"formula": "H2O", "space_group": "R-3", "share_of_atoms": 0.083, "formation_energy_eV_per_atom": -1.067, "structure_is_from": "the Materials Project"}, {"formula": "CoCO3", "space_group": "R-3c", "share_of_atoms": 0.028, "formation_energy_eV_per_atom": -1.426, "structure_is_from": "the Materials Project"}], "energy_above_that_mixture_meV_per_atom": 148}, "measured": ["The calculation began from the structure of COD 7204682 (CrystEngComm, 2003, doi:10.1039/b305356c)."], "notes_on_the_results": {"notes": ["DFT reaches this structure both by itself and after a learned potential has taken the relaxation's first steps. No distortion of lower symmetry was looked for, except any that an order of spins or orbitals brings, so the crystal may be unstable against one.", "Its volume ends 6% smaller than in the measured structure from which it began."]}, "run_times": {"relaxation_and_ground_state": ["The learned potential PET-OMat, first guess at the structure, which DFT may not use (72 atoms): 26 s on 4 vCPUs (AMD EPYC).", "r²SCAN+rVV10 single point, 20 runs: from 9 s (72 atoms, 8 k-points, light settings) to 3.0 min (144 atoms, 32 k-points, spin-polarised) on 16 vCPUs (AMD EPYC), summing to 14 min.", "r²SCAN+rVV10 relaxation, 3 runs (72 atoms, spin-polarised): from 34 s (18 k-points, 2 steps) to 1.9 min (16 k-points, 13 steps) on 16 vCPUs (AMD EPYC), summing to 3.5 min.", "r²SCAN+rVV10 single point with band energies, 2 runs (144 atoms, 32 k-points, spin-polarised): 2.2 min (bands at 5 k-points) and 2.7 min (bands at 39 k-points) on 16 vCPUs (AMD EPYC).", "Together these used 6.0 vCPU-hours."]}}